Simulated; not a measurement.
{"formula": "Zr6CO", "space_group": "P-31c", "property": "surface energy and work function", "of": {"face": "(0 0 0 1)", "termination": "half a plane of O, with 3 Zr at 1.31 Å beneath it as cut"}, "method": {"name": "r²SCAN on a slab", "program": "dft", "known_error": "In our r²SCAN tests, work functions were 0.2 eV too low on average and up to 0.7 (37 faces of 16 crystals), and five elements' mean surface energies within 21% of measurement; compounds' are untested."}, "notes": ["The surface stress is rough: in our test on one face of a metal, it went from 0.8 to 1.9 N/m with the mesh and the thickness.", "The cut leaves half of one plane on each side, and a face that ends in a whole plane can have very different values.", "The cut breaks 32.0 Zr–Zr (3.23 to 3.28 Å) and 10.7 Zr–O (2.29 Å) bonds per nm², for the two new faces together.", "The slab is bare and stoichiometric. A learned potential (PET-OMat) chose its cut and starting positions, from which r²SCAN relaxed it. A reconstruction may have been missed, and no other thickness was tried."], "values": {"surface_energy_J_per_m2": 1.76, "work_function_eV": 4.06, "tensile_surface_stress_averaged_over_directions_N_per_m": 1.2, "outer_atoms_move_out_from_slab_middle_A": {"O": -0.37}}, "structure": {"cell": {"a": 5.696, "c": 10.587}, "sites": [["Zr", "12i", 0.0146, 0.3362, 0.1242], ["C", "2c", "1/3", "2/3", 0.25], ["O", "2b", 0, 0, 0]], "relaxed_in": "r²SCAN", "starting_structure": "a calculated one from the Alexandria database", "slab": {"atoms": 32, "thickness_A": 10.6, "surface_cell": {"a": 5.7, "b": 9.87, "gamma": 90.0}}}, "ground_state": {"method": "r²SCAN", "program": "dft", "energy_above_hull_meV_per_atom": 40, "magnetic_order": "none"}, "notes_on_the_results": {"notes": ["Another cut of this face gives 1.78 J/m², as the mean of its two sides."]}, "run_times": {"this_property": ["The learned potential PET-OMat, first guess at the structure, which DFT may not use (16 atoms): 10 s on 4 vCPUs (AMD EPYC).", "The learned potential PET-OMat, screening and relaxations of candidate slabs, 3 runs (at most 112 atoms): from 58 s (1 face) to 3.9 min (14 faces) on 16 vCPUs, summing to 6.0 min.", "r²SCAN relaxation in a fixed cell, 6 runs (cell with vacuum): from 16 s (16 atoms, 49 k-points, 5 steps) to 3.3 min (48 atoms, 21 k-points, 8 steps) on 16 vCPUs (Intel Xeon), summing to 14 min.", "r²SCAN single point, 10 runs: from 20 s (16 atoms, 100 k-points, cell with vacuum) to 3.3 min (48 atoms, 50 k-points, cell with vacuum) on 16 vCPUs (Intel Xeon), summing to 18 min.", "Together these used 10 vCPU-hours.", "These runs were for 6 cuts of its faces together."]}}